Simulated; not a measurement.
{"formula": "C14H12O8SZn", "space_group": "P2/c", "property": "spin–orbit splittings at the band edges", "method": {"name": "r²SCAN with spin–orbit coupling", "program": "dft", "known_error": "In our tests on 11 semiconductors with no atom heavier than tellurium, r²SCAN's split-off energies were typically 5% under the measured ones (in Carrier and Wei, arXiv:cond-mat/0403409), while its gaps are usually too narrow, and its spin splittings have had only one test against measurement (Sakano et al., arXiv:1205.3005)."}, "notes": ["The bands, and so the gap, were made self-consistent with spin–orbit coupling, with no atom moved.", "The crystal has an inversion, which with time reversal keeps every level twofold, so no band's spins are split.", "Coordinates of k are in the reciprocal axes of the conventional cell.", "The remaining notes are on the crystal's structure and ground state.", "The gap in r²SCAN+rVV10 is typically 20 to 30% too narrow, by our tests."], "structure": {"cell": {"a": 13.032, "b": 4.922, "c": 12.026, "beta": 116.23}, "sites": [["Zn", "2e", 0, 0.0423, 0.25], ["H", "4g", 0.0712, 0.2388, 0.6028], ["H", "4g", 0.0992, 0.4001, 0.7302], ["H", "4g", 0.1357, 0.3251, 0.1149], ["H", "4g", 0.2879, 0.0094, 0.2502], ["H", "4g", 0.3236, 0.4887, 0.9057], ["H", "4g", 0.4751, 0.1747, 0.039], ["C", "4g", 0.1346, 0.3642, 0.4292], ["C", "4g", 0.2117, 0.2976, 0.1014], ["C", "4g", 0.2222, 0.4341, 0.0053], ["C", "4g", 0.2958, 0.118, 0.176], ["C", "4g", 0.316, 0.3846, 0.981], ["C", "4g", 0.39, 0.0762, 0.1524], ["C", "4g", 0.4008, 0.2065, 0.0555], ["O", "4g", 0.0711, 0.229, 0.6854], ["O", "4g", 0.0688, 0.2531, 0.4659], ["O", "4g", 0.1287, 0.3059, 0.3223], ["O", "4g", 0.4567, 0.2917, 0.8245], ["S", "2f", 0.5, 0.8542, 0.25]], "relaxed_in": "r²SCAN+rVV10", "starting_structure": "a measured one from the Crystallography Open Database"}, "values": {"r²SCAN_gap_without_the_coupling_eV": 3.62, "r²SCAN_gap_with_the_coupling_eV": 3.62, "valence_top_at": "zone-boundary point k = (0, 0.5, 0)", "conduction_bottom_at": "zone-boundary point k = (0, 0.5, 0)", "valence_spin_splitting_meV": 0, "valence_spin_splitting_coefficient_α_eV_Å": 0, "conduction_spin_splitting_meV": 0, "conduction_spin_splitting_coefficient_α_eV_Å": 0}, "ground_state": {"method": "r²SCAN+rVV10", "program": "dft", "energy_above_hull_meV_per_atom": 194, "magnetic_order": "none"}, "notes_on_the_results": {"notes": ["Without the coupling, neither edge is a threefold level that lies clear of the other bands, so no split-off energy is given."]}, "run_times": {"this_property": ["r²SCAN single point, 2 runs (72 atoms): 9 s (16 k-points) and 18 s (60 k-points) on 16 vCPUs (AMD EPYC).", "r²SCAN single point with band energies, 3 runs (72 atoms, 16 k-points): from 13 s (bands at 11 k-points) to 27 s (bands at 47 k-points) on 16 vCPUs (AMD EPYC), summing to 57 s.", "r²SCAN+SOC single point with band energies (72 atoms, 16 k-points, with a search for the band edges over many further k-points): 33 s on 16 vCPUs (AMD EPYC).", "Together these used 31 vCPU-minutes."]}}